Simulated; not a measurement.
{"formula": "NaAu(SO4)2", "space_group": "P2_1/c", "property": "electric field gradients and quadrupole couplings", "method": {"name": "r²SCAN", "program": "dft", "known_error": "These runs use's own PAW data, which differ from the ground state's."}, "notes": ["The gradients are for atoms at rest. Vzz is the tensor's principal value of largest size. A coupling is the size of eQVzz/h, for the isotope's tabulated quadrupole moment Q (Stone, IAEA, INDC(NDS)-0833, 2021). A site's number counts its element's sites in the structure's order.", "Spin–orbit coupling is left out, which can move the gradients at and beside Au. In our tests it moved some heavy elements' by next to nothing, and Bi's in Bi₂Se₃ by over half.", "The remaining notes are on the crystal's structure and ground state.", "In our tests on compounds of Rh, Ir, Pd, Pt or Au with oxygen or a halogen, the gap in r²SCAN was typically 30 to 50% narrower than HSE06's, which may itself be too wide."], "caution": "Some of these results are doubtful; see the notes after them.", "structure": {"cell": {"a": 4.715, "b": 8.373, "c": 9.165, "beta": 114.73}, "sites": [["Na", "2a", 0, 0, 0], ["Au", "2c", 0, 0, 0.5], ["S", "4e", 0.3968, 0.2093, 0.3868], ["O", "4e", 0.2337, 0.1097, 0.2497], ["O", "4e", 0.2467, 0.7047, 0.0602], ["O", "4e", 0.3185, 0.1233, 0.8709], ["O", "4e", 0.365, 0.1404, 0.5352]], "relaxed_in": "r²SCAN", "starting_structure": "a measured one from the Crystallography Open Database"}, "values": {"sites": {"Na": {"Vzz_1e21_V_per_m2": -1.32, "asymmetry": 0.88, "isotope": "23Na", "quadrupole_coupling_size_MHz": 3.33, "highest_NQR_line_MHz": 1.87}, "Au": {"Vzz_1e21_V_per_m2": -8.72, "asymmetry": 0.61, "Vzz_axis": "at 73° to its shortest bond (to O)", "isotope": "197Au", "quadrupole_coupling_size_MHz": 115, "highest_NQR_line_MHz": 61.2}, "S": {"Vzz_1e21_V_per_m2": -5.53, "asymmetry": 0.62, "isotope": "33S", "quadrupole_coupling_size_MHz": 9.29, "highest_NQR_line_MHz": 4.94}, "O1": {"Vzz_1e21_V_per_m2": 12.1, "asymmetry": 0.14, "isotope": "17O", "quadrupole_coupling_size_MHz": 7.49, "highest_NQR_line_MHz": 2.24}, "O2": {"Vzz_1e21_V_per_m2": 14.8, "asymmetry": 0.85, "isotope": "17O", "quadrupole_coupling_size_MHz": 9.13, "highest_NQR_line_MHz": 2.47}, "O3": {"Vzz_1e21_V_per_m2": 11.9, "asymmetry": 0.2, "isotope": "17O", "quadrupole_coupling_size_MHz": 7.36, "highest_NQR_line_MHz": 2.19}, "O4": {"Vzz_1e21_V_per_m2": 15.1, "asymmetry": 0.94, "isotope": "17O", "quadrupole_coupling_size_MHz": 9.36, "highest_NQR_line_MHz": 2.5}}}, "ground_state": {"method": "r²SCAN", "program": "dft", "energy_above_hull_meV_per_atom": 0, "magnetic_order": "none"}, "notes_on_the_results": {"notes": ["By Löwdin's projections in the DFT code, Au's d orbitals hold 8.99 electrons, and dxy + dx²−y² − (dxz + dyz)/2 − dz² is −0.65, with z along the axis of Vzz. These counts move charge from anions to cations, so they compare only between sites with like neighbours, and to about 0.03 electron. A positive imbalance makes Vzz more positive, but uneven p orbitals, which aren't counted, often outweigh it.", "The gradient at Au is less sure than the known error says. Those of linear gold(I) were 11 to 38% too small, and those of square-planar gold(III) up to 1.9 mm/s off, most of all where the measured one is near zero.", "Where the asymmetry is near 1, Vzz's sign and axis say little."]}, "run_times": {"this_property": ["r²SCAN single point with electric field gradients (24 atoms, 128 k-points): 47 s on 4 vCPUs (Intel Xeon).", "r²SCAN single point (24 atoms, 128 k-points): 15 s on 16 vCPUs (AMD EPYC).", "Together these used 7.1 vCPU-minutes."]}}